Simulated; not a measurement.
{"formula": "SrAgSb", "space_group": "P6_3/mmc", "property": "dielectric response", "method": {"name": "r²SCAN perturbation theory for the field, and r²SCAN+rVV10 finite displacements for the vibrations, at 0 K", "program": "dft"}, "notes": ["The indices and the reflectance, at normal incidence, hold well below the gap and above the vibrations, and the polarisability is by Clausius and Mossotti's relation. A single permittivity is a mean over directions, and the single index and the reflectance follow from the mean electronic permittivity. The principal indices are listed lowest first, and the birefringence is their spread.", "Tensors have x along a and y in the plane of a and b, and a Born tensor is that of the atom at its site's listed position, with a row for each direction of the field.", "The listed frequencies are harmonic, at Γ and transverse, with each degenerate set given once. Stability away from Γ wasn't calculated.", "The remaining notes are on the crystal's structure and ground state.", "With spin–orbit coupling a gap in r²SCAN+rVV10 is usually too narrow, so it needn't be nearer the real one than the gap without."], "caution": "Some of these results are doubtful; see the notes after them.", "structure": {"cell": {"a": 4.762, "c": 8.556}, "sites": [["Sr", "2a", 0, 0, 0], ["Ag", "2c", "1/3", "2/3", 0.25], ["Sb", "2d", "1/3", "2/3", 0.75]], "relaxed_in": "r²SCAN+rVV10", "starting_structure": "a calculated one from the Open Quantum Materials Database"}, "values": {"static_permittivity": 23.5, "electronic_permittivity": 12.9, "ionic_permittivity": 10.6, "refractive_index": 3.59, "principal_refractive_indices": [3.128, 3.803, 3.803], "birefringence": 0.676, "reflectance_below_the_gap": 0.319, "electronic_polarisability_Å3_per_formula_unit": 16.0, "static_permittivity_tensor": [[20.1, 0, 0], [0, 20.1, 0], [0, 0, 30.3]], "electronic_permittivity_tensor": [[14.5, 0, 0], [0, 14.5, 0], [0, 0, 9.78]], "born_charges_e": [{"site": "Sr", "mean": 2.46, "tensor": [[2.34, 0, 0], [0, 2.34, 0], [0, 0, 2.69]]}, {"site": "Ag", "mean": 0.71, "tensor": [[0.92, 0, 0], [0, 0.92, 0], [0, 0, 0.28]]}, {"site": "Sb", "mean": -3.16, "tensor": [[-3.25, 0, 0], [0, -3.25, 0], [0, 0, -2.97]]}], "infrared_active_frequencies_cm-1": [37, 104, 112, 160], "permittivity_that_each_adds": [4.95, 2.33, 1.88, 1.42], "other_optical_frequencies_cm-1": [56, 59, 84, 89, 150, 162], "highest_polar_longitudinal_frequency_cm-1": 173}, "ground_state": {"method": "r²SCAN+rVV10", "program": "dft", "energy_above_hull_meV_per_atom": 0, "magnetic_order": "none"}, "notes_on_the_results": {"notes": ["The least direct gap is only 0.69 eV in r²SCAN+rVV10, whose gaps are usually too narrow, so the electronic permittivity and the figures that grow with it may be too large. In our tests r²SCAN's ε∞ was 7% above measurement in GaAs, but 29% in Cu₂O, whose band edge has d states.", "Of the 10.6 that the ions add to the mean permittivity, 4.95 comes from the vibration at 37 cm⁻¹ (kinetic energy 56% Ag and 44% Sb), 2.33 from that at 104 cm⁻¹ (71% Sr and 21% Ag) and 1.88 from that at 112 cm⁻¹ (72% Sr, 18% Sb and 10% Ag). The polar vibrations' mean frequency, weighted by what each adds and taken over inverse squares, is 51 cm⁻¹.", "The lowest optical vibration's kinetic energy is 56% Ag and 44% Sb, and the highest one's 54% Sb and 46% Ag.", "Spin–orbit coupling closes the gap in r²SCAN+rVV10, so these values, which leave it out, may be far off.", "With so narrow a gap the electronic permittivity can be far off.", "The structure's symmetry forbids piezoelectricity.", "The remaining notes are on the crystal's structure and ground state.", "Learned potentials relaxed some other structures of this formula and put them higher, and DFT didn't calculate them, so one may still be lower.", "In r²SCAN+rVV10, a gap as narrow as this crystal's is often half the real one, or less."], "on_the_method": {"known_error": "In our tests against measurements, in r²SCAN, electronic permittivities over 5, in transition metals' compounds, were typically 16% too high (12 crystals), and static ones from 20 to 40 were 16% off (20, mostly measured at room temperature)."}}, "run_times": {"this_property": ["r²SCAN+rVV10 finite-difference Γ-point phonons with their ground state (6 atoms, 320 k-points): 25 s on 16 vCPUs (AMD EPYC).", "r²SCAN DFPT permittivity and Born charges with their ground state (6 atoms, 320 k-points, further k-points of its own for the field's response): 44 s on 16 vCPUs (AMD EPYC).", "Together these used 18 vCPU-minutes."]}}